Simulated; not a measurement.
{"material": "amorphous Ti₆₆Ta₁₉Hf₁₅ oxide", "family": "optical oxide films and glasses", "design": {"base": "Ti", "second": "Ta", "second_percent": 19, "third": "Hf", "third_percent": 15, "fourth": null, "fourth_percent": 0}, "nominal_atomic_percent": {"Hf": 4.85, "O": 67.69, "Ta": 6.14, "Ti": 21.32}, "method": "One cell of this glass, which learned potentials quenched from the melt and DFT then relaxed. One cell's values scatter about the glass's. Springs kept the hot anions from pairing. So fast a quench leaves more disorder than a real glass has, and the composition may really crystallise or unmix. VASP then calculated the cells in r²SCAN+rVV10 at one k-point, without spin. A cell counts as relaxed if no force is over 0.15 eV/Å. A learned potential proposes how the ions follow a strain or a field, and directions in which it slides are pinned. That can leave one cell's modulus a fifth too high. The moduli are Voigt's averages, an upper bound. Neighbours are counted within 1.32 times the cation's usual distance to its three nearest anions, and their means are over the cations. The mean bond length averages each kind of bond's median. The formation energy is from the elements' crystals and molecules, whose runs had their own cutoff and k-meshes, with no correction. The electrons' responses are plain r²SCAN's. The spectrum is of independent electrons on a finer mesh, with the empty bands raised by HSE06's shift. Tauc's line is fitted where α is 30,000 to 200,000 per cm, and no gap is given where it ends well below the cells' lowest transitions. The index is at 633 nm, from ε∞ in a finite field, with that spectrum's dispersion.", "check_against_measurements": {"summary": "Against measurements on dense films and bulk glasses of oxides and oxynitrides, this method's mean error, and its root-mean-square error in a change, were: density 1% low and 5% (45 cases); Young's modulus 18% low and 21% (29 cases); index 1% high and 3% (34 cases); dielectric constant κ 3% low and 37% (76 cases); Tauc gap 13% low and 23% (31 cases, and 1 with no value). Over amorphous materials of all sorts, they were 1% high and 2% for 50 bond lengths, and 1% high and 13% for 53 coordination numbers. No formation energy or thermal conductivity was compared.", "properties": {"density": {"bar": "met", "least_change_taken_as_resolved": "12%"}, "Young's modulus": {"bar": "missed, with an error in a change of 21% (23% among films), against a bar of 11% and 64% for predicting no change", "least_change_taken_as_resolved": "26%"}, "refractive index": {"bar": "missed, with an error in a change of 4.1% among films, against a bar of 3.5% and 19% for predicting no change", "least_change_taken_as_resolved": "7%"}, "dielectric constant κ": {"bar": "missed, with an error in a change of 37% (45% among films), against a bar of 15% and 90% for predicting no change", "least_change_taken_as_resolved": "57%"}, "Tauc gap": {"bar": "missed, with an error in a change of 23%, against a bar of 9% and 39% for predicting no change", "least_change_taken_as_resolved": "26%"}, "mean bond length": {"bar": "missed, with an error in a change of 2.7% among films, against a bar of 2% and 22% for predicting no change", "least_change_taken_as_resolved": "4%"}, "mean coordination number": {"bar": "missed, with an error in a change of 13% (15% among films), against a bar of 10% and 69% for predicting no change", "least_change_taken_as_resolved": "17%"}}}, "atoms_in_the_cell": {"Hf": 5, "O": 67, "Ta": 6, "Ti": 21}, "density_g_per_cm3": 5.73, "youngs_modulus_gpa": 128.502, "mean_coordination": 5.812, "mean_bond_length_angstrom": 1.997, "formation_energy_ev_per_atom": -3.316, "static_dielectric_constant": 23.327, "refractive_index": 2.303, "tauc_gap_ev": 4.117, "bulk_modulus_gpa": 114.513, "shear_modulus_gpa": 48.936, "electronic_dielectric_constant": 5.028, "hse06_gap_between_levels_at_gamma_ev": 4.087, "failures": [], "structure_from_the_learned_potential": {"cubic_cell_side_angstrom": 10.558, "positions_angstrom": {"Hf": [[7.212, 8.454, 2.107], [7.013, 3.444, 8.32], [1.403, 5.541, 6.594], [2.115, 8.878, 3.506], [5.716, 1.512, 5.443]], "O": [[2.06, 4.736, 4.719], [9.257, 7.097, 8.122], [1.54, 2.874, 3.257], [0.199, 9.165, 9.556], [5.987, 7.45, 3.276], [3.847, 2.273, 4.891], [9.216, 8.073, 5.276], [10.293, 4.895, 0.284], [6.818, 7.608, 6.614], [5.192, 5.494, 5.13], [5.299, 4.513, 0.824], [0.886, 0.473, 0.899], [1.997, 1.906, 7.094], [7.279, 6.559, 1.107], [9.36, 1.205, 3.651], [9.609, 7.188, 0.269], [7.605, 4.44, 9.946], [0.111, 0.876, 8.332], [7.524, 1.743, 1.112], [4.432, 8.682, 7.738], [1.782, 9.538, 5.53], [1.228, 7.247, 4.503], [3.65, 8.081, 4.913], [0.95, 4.754, 8.344], [6.75, 0.013, 6.472], [7.876, 2.349, 6.496], [2.114, 6.414, 10.284], [3.024, 1.215, 9.45], [1.5, 7.97, 1.827], [8.764, 3.844, 4.193], [9.638, 0.058, 6.186], [0.171, 9.774, 3.349], [8.923, 7.309, 2.822], [2.465, 0.291, 2.916], [0.628, 2.831, 10.016], [4.735, 7.019, 0.259], [4.424, 0.886, 7.297], [8.191, 9.482, 0.415], [3.28, 6.079, 2.739], [5.616, 5.221, 8.428], [6.695, 2.221, 3.847], [7.753, 9.674, 3.586], [5.391, 3.178, 6.877], [5.976, 10.053, 1.477], [0.266, 3.464, 6.276], [1.219, 7.442, 7.219], [4.383, 1.748, 1.568], [7.562, 1.416, 8.999], [10.003, 2.373, 1.658], [2.191, 9.886, 7.856], [3.833, 8.791, 2.316], [5.02, 0.113, 4.126], [5.705, 10.116, 9.408], [6.852, 7.503, 9.3], [9.94, 5.708, 5.709], [2.487, 4.058, 1.192], [0.166, 5.5, 2.748], [8.134, 9.506, 8.319], [7.813, 4.937, 6.852], [3.087, 3.793, 9.371], [8.354, 4.184, 1.713], [3.345, 6.378, 6.879], [5.255, 2.611, 9.393], [9.21, 3.257, 8.555], [1.043, 1.239, 4.928], [2.911, 9.329, 10.216], [3.067, 3.969, 6.808]], "Ta": [[3.027, 7.785, 0.728], [0.627, 1.163, 2.71], [8.206, 2.539, 2.776], [2.149, 2.81, 5.223], [4.177, 3.18, 0.382], [2.781, 8.316, 6.72]], "Ti": [[1.861, 4.821, 2.822], [8.181, 0.566, 7.391], [0.356, 2.787, 8.243], [4.704, 5.07, 6.815], [1.557, 4.727, 10.108], [4.424, 0.101, 2.497], [6.408, 8.656, 8.039], [9.245, 9.828, 4.468], [7.056, 0.296, 0.053], [3.774, 2.511, 8.004], [0.979, 0.306, 6.592], [4.556, 6.743, 3.954], [9.176, 8.332, 9.551], [8.989, 3.811, 5.909], [10.152, 6.774, 4.178], [4.022, 10.339, 8.759], [1.274, 0.007, 9.781], [9.097, 5.98, 1.486], [6.162, 5.959, 10.299], [8.445, 6.781, 6.635], [9.301, 3.422, 0.072]]}}, "structure_relaxed_by_dft": {"cubic_cell_side_angstrom": 10.553, "positions_angstrom": {"Hf": [[7.203, 8.451, 2.09], [7.006, 3.437, 8.324], [1.411, 5.553, 6.588], [2.109, 8.866, 3.505], [5.697, 1.491, 5.452]], "O": [[2.035, 4.741, 4.717], [9.244, 7.107, 8.12], [1.546, 2.871, 3.257], [0.208, 9.18, 9.553], [5.98, 7.442, 3.259], [3.85, 2.276, 4.886], [9.197, 8.053, 5.268], [10.281, 4.894, 0.267], [6.804, 7.592, 6.605], [5.208, 5.477, 5.111], [5.289, 4.504, 0.82], [0.903, 0.485, 0.904], [2.002, 1.904, 7.092], [7.285, 6.565, 1.096], [9.358, 1.208, 3.651], [9.617, 7.198, 0.271], [7.587, 4.446, 9.946], [0.106, 0.888, 8.32], [7.537, 1.731, 1.117], [4.436, 8.679, 7.73], [1.769, 9.53, 5.522], [1.208, 7.235, 4.511], [3.639, 8.069, 4.897], [0.942, 4.761, 8.335], [6.753, 0.005, 6.473], [7.883, 2.35, 6.511], [2.128, 6.41, 10.269], [3.027, 1.216, 9.45], [1.497, 7.957, 1.828], [8.761, 3.856, 4.193], [9.632, 0.036, 6.182], [0.17, 9.766, 3.334], [8.909, 7.292, 2.822], [2.467, 0.286, 2.935], [0.639, 2.821, 10.011], [4.739, 7.02, 0.281], [4.422, 0.894, 7.287], [8.187, 9.472, 0.416], [3.27, 6.083, 2.741], [5.603, 5.227, 8.432], [6.699, 2.205, 3.868], [7.759, 9.67, 3.563], [5.396, 3.188, 6.867], [5.97, 10.047, 1.473], [0.262, 3.448, 6.277], [1.224, 7.442, 7.234], [4.378, 1.744, 1.577], [7.552, 1.424, 8.996], [10.001, 2.387, 1.66], [2.19, 9.894, 7.848], [3.831, 8.789, 2.315], [5.018, 0.092, 4.144], [5.698, 10.11, 9.4], [6.836, 7.494, 9.294], [9.944, 5.698, 5.728], [2.478, 4.049, 1.185], [0.165, 5.493, 2.736], [8.126, 9.512, 8.329], [7.807, 4.934, 6.858], [3.071, 3.776, 9.355], [8.351, 4.184, 1.71], [3.352, 6.375, 6.853], [5.249, 2.619, 9.376], [9.2, 3.266, 8.563], [1.032, 1.236, 4.93], [2.912, 9.335, 10.205], [3.066, 3.979, 6.796]], "Ta": [[3.03, 7.785, 0.727], [0.632, 1.16, 2.725], [8.204, 2.545, 2.792], [2.152, 2.815, 5.224], [4.162, 3.171, 0.381], [2.783, 8.314, 6.708]], "Ti": [[1.86, 4.822, 2.815], [8.183, 0.566, 7.386], [0.351, 2.788, 8.24], [4.724, 5.08, 6.803], [1.548, 4.73, 10.092], [4.418, 0.1, 2.506], [6.406, 8.646, 8.029], [9.244, 9.805, 4.461], [7.051, 0.301, 0.053], [3.774, 2.527, 7.988], [0.979, 0.306, 6.585], [4.56, 6.729, 3.95], [9.19, 8.342, 9.552], [8.991, 3.81, 5.916], [10.136, 6.739, 4.176], [4.021, 10.332, 8.749], [1.293, 0.028, 9.783], [9.083, 5.979, 1.472], [6.159, 5.949, 10.287], [8.437, 6.773, 6.635], [9.297, 3.411, 0.08]]}}, "run_times": ["melt and quench on the learned potential PET-MAD-S 1.6 (with VASP's single points, to correct its pressure), 6 runs (96 to 102 atoms): 2,948 to 4,370 s each on 4 vCPUs (Intel Xeon).", "r²SCAN+rVV10 relaxation in VASP, 6 runs (96 to 102 atoms): 369 to 581 s each on 16 vCPUs (AMD EPYC, Intel Xeon).", "r²SCAN response to a field in VASP, 4 runs (99 to 102 atoms): 1,182 to 3,050 s each on 16 vCPUs (AMD EPYC, Intel Xeon).", "r²SCAN+rVV10 force constants in VASP, 4 runs (99 to 102 atoms): 772 to 1,399 s each on 16 vCPUs (AMD EPYC, Intel Xeon).", "r²SCAN+rVV10 elastic constants in VASP, 6 runs (96 to 102 atoms): 1,273 to 2,746 s each on 16 vCPUs (AMD EPYC, Intel Xeon).", "HSE06 levels in VASP, 4 runs (99 to 102 atoms): 199 to 288 s each on 16 vCPUs (Intel Xeon).", "r²SCAN optical spectrum in VASP, 4 runs (99 to 102 atoms): 931 to 1,173 s each on 16 vCPUs (AMD EPYC)."]}